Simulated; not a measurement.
{"material": "amorphous SiO₂/largely crystalline HfO₂ with an oxide layer of 75% Zr and 25% Mg", "family": "dipole layers between amorphous silica and largely crystalline hafnia", "design": {"dopant": "Mg", "codopant": "Zr", "share": 75}, "added_cations_1e14_per_cm2": {"Mg": 1.81, "Zr": 5.44}, "method": "Learned potentials made this structure. NEP89 quenched the two films, and PET-MAD relaxed them, and then, with every mass set to 25 u, melted the middle of the stack at 5000 K, held it at 3200 K for 4.5 ps, cooled it to 1400 K in 9 ps and then to 100 K, and relaxed it. r²SCAN at 500 eV (PAW, Γ point, dipole correction) then relaxed it for up to 12 steps, towards 0.12 eV/Å. Atoms tagged 0 stayed where the potentials put them, and those tagged 2 moved as one body. The undoped stacks' and crystalline oxides' values were calculated beforehand in the DFT code, with the same PAW files. A threshold shift is the vacuum step of a blank, which is the same stack with a layer of HfO₂, less this stack's.", "check_against_measurements": "This method missed its check: for six elements, differences between mean shifts were 0.32 V off, where 0.25 was allowed and predicting no change gives 0.44. That supports a large change's direction, and not its size. The other quantities are unchecked. No measured shift was compared for Zr.", "limits": "There is no silicon channel, gate metal or fixed charge, and the layer was put at the interface by hand. The potentials have no explicit long-range electrostatics. PET-MAD's energies favour large dipoles more than r²SCAN's do, so it probably exaggerates differences between layers. The slab's free faces can set its gap. The melt's height is fixed by an assumed volume for each oxide, which the added thickness mostly repeats.", "note": "This is one small glass. Its step scatters from glass to glass by 0.6 to 1.2 V, depending on the layer, so only the mean of many is a prediction. A state's shares are as the DFT code divides it among the atoms, and another division would give other shares.", "zero_of_the_shifts": "The blank only adds HfO₂ to HfO₂, which should shift nothing, yet its vacuum step lies 0.26 ± 0.05 V from that of the stack with no layer, for an unknown cause. So the zero of these shifts is unsure by about that much, and those from the blank were mostly more negative than the measured ones. This layer's mean shift is negative from the blank and positive from the stack with no layer, so the calculation doesn't show which way it moves a threshold.", "threshold_shift_of_all_cells_V": {"mean": -0.092, "standard_error": 0.061, "cells": 128, "mean_from_the_stack_with_no_layer": 0.173}, "r2SCAN": {"vacuum_step_hafnia_less_silica_eV": -1.312, "slab_gap_eV": 4.046, "highest_filled_state_shares": {"O": 0.95, "Si": 0.04, "Hf": 0.0, "Zr": 0.0, "Mg": 0.01}, "lowest_empty_state_shares": {"O": 0.37, "Si": 0.02, "Hf": 0.11, "Zr": 0.5, "Mg": 0.0}, "threshold_shift_V": -0.333, "largest_force_left_eV_per_angstrom": 0.739, "dopants": {"Mg": {"effective_coordination_number": 3.16, "oxygen_bond_angstrom": 1.929, "share_of_its_oxygens_on_Si": 0.88, "share_of_its_oxygens_on_Hf": 0.25}, "Zr": {"effective_coordination_number": 5.23, "oxygen_bond_angstrom": 2.09, "share_of_its_oxygens_on_Si": 0.38, "share_of_its_oxygens_on_Hf": 0.62}}, "Si_O_Si_bridges": 40, "oxygens_on_one_Si": 16, "O_O_bonds": 0}, "structure_from_the_learned_potentials": {"cell_angstrom": [10.5, 10.5, 29.0], "elements": "O O O O O O Si Si Si O O O Si O Si Si Si Si O O O O O Si O O O Si O O Si O O O Si O O O Si O O Si O O O O O Si Si O Si O O O O O Si O O Si O Si O Si Si Si O O Si O O O O Hf Hf O Hf Hf O O Hf O O O Hf O O O O O O O Hf O Hf O O O O O Hf Hf O O O Hf Hf Hf O Hf O Hf O O O Hf O Hf O O O O O Hf O O O O O Hf O O Hf O Hf O O O Hf O O Hf Hf O O Zr Mg Mg O Zr O Zr O O O Zr O O O O O O Zr Zr O O", "tags": "1100110000001101000110000111010110110110110000010000101110000101010101111222211212222121212221212122212221121111211212122121111222121111111122121111111111111111111111", "positions_angstrom": [[3.226, 5.698, 10.935], [5.871, 7.703, 13.172], [2.245, 6.961, 6.151], [9.739, 0.756, 5.365], [2.795, 0.416, 10.232], [7.681, 10.034, 9.634], [4.377, 3.445, 6.933], [8.325, 4.834, 6.713], [2.793, 5.748, 7.08], [3.972, 4.904, 6.301], [1.731, 2.239, 9.003], [9.006, 8.667, 5.693], [3.646, 9.688, 10.805], [3.424, 9.604, 12.387], [6.05, 4.673, 8.941], [8.055, 0.894, 12.647], [5.438, 9.182, 6.769], [8.047, 7.608, 6.49], [8.058, 1.578, 7.136], [3.293, 3.036, 11.137], [3.683, 8.175, 10.252], [2.16, 9.079, 7.902], [0.265, 2.458, 6.941], [9.608, 6.411, 8.724], [4.755, 3.789, 8.493], [7.068, 4.027, 10.092], [0.808, 9.319, 12.903], [10.216, 9.412, 11.721], [3.973, 8.956, 6.094], [4.012, 4.729, 13.242], [6.451, 1.424, 7.013], [9.152, 2.361, 9.519], [0.247, 2.686, 13.954], [10.213, 9.863, 7.572], [0.364, 3.129, 12.436], [0.987, 1.956, 11.49], [1.187, 9.284, 5.494], [5.504, 6.055, 9.655], [3.03, 4.462, 11.973], [9.506, 5.06, 7.826], [9.471, 6.03, 10.218], [4.813, 0.87, 15.677], [5.422, 9.258, 8.412], [1.712, 4.614, 7.552], [3.032, 2.526, 6.819], [6.487, 8.022, 6.363], [5.645, 2.652, 6.301], [3.971, 6.617, 9.848], [9.346, 2.083, 6.275], [3.34, 6.514, 8.392], [2.411, 8.58, 6.366], [6.914, 4.845, 7.56], [5.926, 4.102, 15.325], [8.411, 7.38, 8.099], [0.22, 9.526, 10.064], [7.314, 9.927, 12.805], [2.259, 1.944, 10.492], [0.404, 7.352, 8.495], [8.251, 6.157, 5.776], [1.647, 2.975, 7.574], [6.047, 0.08, 6.21], [0.602, 9.033, 14.548], [5.942, 1.275, 8.546], [8.247, 2.999, 10.626], [10.173, 9.781, 5.951], [6.177, 10.345, 9.369], [8.738, 3.546, 5.792], [5.248, 10.216, 10.764], [0.667, 8.96, 8.516], [0.165, 6.636, 17.632], [1.506, 4.652, 15.779], [8.921, 4.119, 15.578], [7.34, 6.748, 18.022], [1.976, 4.416, 22.103], [8.973, 4.409, 22.109], [0.224, 0.274, 21.811], [0.23, 6.999, 23.204], [7.406, 8.237, 19.428], [5.407, 9.214, 19.811], [7.228, 5.525, 21.824], [9.168, 0.278, 18.182], [7.228, 0.276, 21.818], [5.479, 5.855, 23.635], [0.209, 2.996, 21.62], [3.726, 1.746, 23.204], [9.1, 1.628, 16.617], [1.974, 0.606, 23.621], [3.97, 10.437, 16.728], [5.473, 3.044, 23.588], [1.958, 9.374, 19.98], [1.985, 8.299, 23.567], [3.744, 8.248, 21.616], [0.221, 1.747, 23.203], [1.195, 10.172, 15.52], [3.734, 7.001, 23.203], [7.904, 1.676, 14.036], [8.98, 8.296, 23.581], [9.12, 6.968, 19.699], [1.98, 5.859, 23.627], [1.968, 3.046, 23.57], [5.48, 9.661, 22.099], [0.376, 8.043, 19.397], [8.976, 0.601, 23.629], [3.729, 0.276, 21.809], [5.484, 8.297, 23.579], [7.193, 3.123, 19.543], [5.315, 0.193, 18.373], [5.479, 4.41, 22.112], [3.785, 5.793, 16.111], [3.842, 2.917, 19.469], [1.949, 2.166, 16.553], [9.038, 5.556, 18.238], [5.471, 0.601, 23.627], [8.741, 1.778, 19.469], [4.089, 2.042, 14.89], [7.224, 1.747, 23.211], [0.109, 9.407, 17.847], [8.975, 9.66, 22.102], [8.953, 4.311, 19.966], [8.983, 5.854, 23.633], [3.734, 2.997, 21.623], [4.781, 6.695, 18.673], [3.732, 5.523, 21.819], [0.158, 3.065, 15.952], [5.781, 1.699, 19.503], [5.472, 4.181, 20.03], [7.277, 4.132, 17.775], [8.967, 3.044, 23.587], [7.222, 2.994, 21.626], [1.978, 9.665, 22.096], [9.012, 9.468, 19.945], [0.226, 5.522, 21.818], [3.407, 7.848, 19.525], [10.331, 3.93, 17.856], [0.146, 2.89, 19.502], [6.244, 6.711, 15.602], [1.877, 6.712, 19.789], [7.816, 6.038, 13.298], [1.906, 0.074, 17.414], [2.004, 3.671, 19.896], [0.224, 8.246, 21.618], [7.232, 7.001, 23.21], [8.024, 8.042, 13.549], [7.234, 8.245, 21.621], [9.366, 3.664, 11.807], [1.909, 6.675, 16.481], [9.18, 5.677, 11.958], [9.221, 0.512, 9.25], [3.425, 1.047, 18.839], [7.547, 2.774, 15.717], [7.28, 9.803, 18.08], [5.645, 5.622, 17.273], [2.56, 8.321, 17.648], [6.013, 1.41, 16.686], [5.462, 10.288, 14.699], [3.326, 3.671, 15.862], [9.232, 8.118, 11.977], [9.444, 0.338, 11.94], [9.469, 8.726, 14.692], [1.404, 4.412, 12.323], [0.593, 1.199, 18.598], [1.378, 7.634, 14.886], [5.851, 5.661, 14.06], [5.295, 9.528, 12.977], [7.421, 1.885, 11.521], [4.226, 3.767, 17.658]]}, "structure_after_r2SCAN": {"cell_angstrom": [10.5, 10.5, 29.0], "elements": "O O O O O O Si Si Si O O O Si O Si Si Si Si O O O O O Si O O O Si O O Si O O O Si O O O Si O O Si O O O O O Si Si O Si O O O O O Si O O Si O Si O Si Si Si O O Si O O O O Hf Hf O Hf Hf O O Hf O O O Hf O O O O O O O Hf O Hf O O O O O Hf Hf O O O Hf Hf Hf O Hf O Hf O O O Hf O Hf O O O O O Hf O O O O O Hf O O Hf O Hf O O O Hf O O Hf Hf O O Zr Mg Mg O Zr O Zr O O O Zr O O O O O O Zr Zr O O", "tags": "1100110000001101000110000111010110110110110000010000101110000101010101111222211212222121212221212122212221121111211212122121111222121111111122121111111111111111111111", "positions_angstrom": [[3.36, 5.671, 10.959], [5.774, 7.693, 12.941], [2.245, 6.961, 6.151], [9.739, 0.756, 5.365], [2.732, 0.366, 10.244], [7.69, 10.035, 9.617], [4.377, 3.445, 6.933], [8.325, 4.834, 6.713], [2.793, 5.748, 7.08], [3.972, 4.904, 6.301], [1.731, 2.239, 9.003], [9.006, 8.667, 5.693], [3.647, 9.685, 10.818], [3.483, 9.637, 12.411], [6.05, 4.673, 8.941], [8.141, 0.833, 12.564], [5.438, 9.182, 6.769], [8.047, 7.608, 6.49], [8.058, 1.578, 7.136], [3.305, 2.966, 11.103], [3.686, 8.169, 10.27], [2.16, 9.079, 7.902], [0.265, 2.458, 6.941], [9.608, 6.411, 8.724], [4.755, 3.789, 8.493], [7.041, 4.028, 10.098], [0.857, 9.332, 12.852], [10.198, 9.263, 11.736], [3.973, 8.956, 6.094], [4.025, 4.504, 13.214], [6.451, 1.424, 7.013], [9.161, 2.396, 9.513], [0.291, 2.769, 13.841], [10.213, 9.863, 7.572], [0.349, 3.219, 12.321], [0.932, 1.993, 11.425], [1.187, 9.284, 5.494], [5.535, 6.083, 9.61], [3.061, 4.394, 11.905], [9.506, 5.06, 7.826], [9.508, 6.011, 10.204], [5.336, 0.731, 15.48], [5.422, 9.258, 8.412], [1.712, 4.614, 7.552], [3.032, 2.526, 6.819], [6.487, 8.022, 6.363], [5.645, 2.652, 6.301], [4.008, 6.628, 9.833], [9.346, 2.083, 6.275], [3.34, 6.514, 8.392], [2.411, 8.58, 6.366], [6.914, 4.845, 7.56], [6.289, 4.196, 15.08], [8.411, 7.38, 8.099], [0.228, 9.423, 10.087], [7.428, 9.868, 12.74], [2.236, 1.905, 10.476], [0.404, 7.352, 8.495], [8.251, 6.157, 5.776], [1.647, 2.975, 7.574], [6.047, 0.08, 6.21], [0.744, 9.001, 14.478], [5.942, 1.275, 8.546], [8.261, 3.051, 10.616], [10.173, 9.781, 5.951], [6.19, 10.348, 9.35], [8.738, 3.546, 5.792], [5.24, 10.246, 10.733], [0.667, 8.96, 8.516], [0.613, 6.551, 17.312], [2.007, 4.64, 15.496], [9.35, 4.333, 15.679], [7.731, 6.65, 17.711], [2.384, 4.356, 21.778], [9.382, 4.35, 21.784], [0.633, 0.214, 21.487], [0.638, 6.939, 22.88], [7.84, 8.161, 19.112], [5.816, 9.121, 19.505], [7.636, 5.465, 21.5], [9.558, 0.221, 17.834], [7.636, 0.216, 21.493], [5.887, 5.796, 23.311], [0.617, 2.936, 21.296], [4.134, 1.686, 22.879], [9.494, 1.687, 16.37], [2.383, 0.546, 23.296], [4.389, 10.404, 16.542], [5.881, 2.984, 23.264], [2.374, 9.36, 19.561], [2.393, 8.239, 23.243], [4.152, 8.188, 21.291], [0.629, 1.688, 22.878], [1.502, 10.095, 15.4], [4.142, 6.941, 22.879], [8.132, 1.655, 13.936], [9.388, 8.237, 23.256], [9.511, 6.871, 19.312], [2.388, 5.8, 23.302], [2.376, 2.986, 23.246], [5.888, 9.601, 21.775], [0.737, 7.922, 19.099], [9.384, 0.541, 23.304], [4.137, 0.216, 21.485], [5.892, 8.238, 23.254], [7.601, 3.052, 19.255], [5.738, 0.159, 18.147], [5.887, 4.35, 21.787], [4.36, 5.88, 15.553], [4.246, 2.94, 19.107], [2.47, 2.187, 16.081], [9.471, 5.415, 17.79], [5.879, 0.541, 23.302], [9.15, 1.684, 19.154], [4.676, 1.83, 14.544], [7.632, 1.687, 22.886], [0.464, 9.299, 17.608], [9.383, 9.6, 21.777], [9.358, 4.227, 19.614], [9.391, 5.794, 23.308], [4.142, 2.937, 21.298], [5.084, 6.615, 18.272], [4.14, 5.463, 21.494], [0.656, 3.028, 15.792], [6.169, 1.657, 19.27], [5.892, 4.155, 19.703], [7.598, 4.03, 17.482], [9.375, 2.984, 23.262], [7.63, 2.934, 21.301], [2.386, 9.605, 21.771], [9.413, 9.391, 19.642], [0.634, 5.462, 21.494], [3.809, 7.793, 19.216], [10.901, 3.902, 17.645], [0.554, 2.784, 19.229], [6.717, 6.993, 15.288], [2.291, 6.668, 19.519], [7.787, 6.1, 13.232], [2.342, -0.14, 17.283], [2.41, 3.616, 19.595], [0.632, 8.187, 21.294], [7.64, 6.941, 22.886], [7.948, 8.004, 13.892], [7.642, 8.185, 21.296], [9.352, 3.765, 11.778], [2.299, 6.602, 16.134], [9.177, 5.925, 11.967], [9.28, 0.517, 9.575], [3.824, 1.061, 18.572], [7.961, 2.911, 15.541], [7.69, 9.738, 17.782], [6.105, 5.632, 16.942], [2.966, 8.237, 17.319], [6.469, 1.394, 16.478], [5.955, 9.938, 14.73], [3.83, 3.566, 15.414], [9.251, 8.003, 12.179], [9.48, 0.253, 11.776], [9.617, 8.737, 14.763], [1.439, 4.449, 12.198], [1.007, 1.166, 18.185], [1.535, 7.567, 14.66], [5.772, 5.822, 13.925], [5.381, 9.565, 12.909], [7.485, 1.867, 11.486], [4.6, 3.83, 17.282]]}, "run_times": ["melt and quench of 2 cells with the learned potential PET-MAD, 64 runs (166 atoms): 2,265 to 5,915 s each on 4 vCPUs (AMD EPYC, Intel Xeon).", "r²SCAN relaxation, 128 runs (166 atoms): 116 to 1,186 s each on 16 vCPUs (AMD EPYC, Intel Xeon).", "HSE06 single point, 4 runs (166 atoms): 663 to 795 s each on 16 vCPUs (AMD EPYC, Intel Xeon)."]}